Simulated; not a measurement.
{"formula": "Na2Mg2RuH8", "space_group": "Pbam", "property": "orbital make-up of the electronic states", "method": {"name": "r²SCAN, with Löwdin's projections of the states", "program": "our DFT code", "known_error": "In our tests on 61 crystals, our DFT code and VASP agreed within 0.05 eV on a centre and 1 point on a share nine times in ten, but another choice of orbitals often changes a share by 10 to 60% of itself, and typically moves a centre by 0.1 eV, or by 0.3 for an early metal's d and 0.7 for a metal's p."}, "notes": ["Our DFT code projects the states on free atoms' orbitals, made orthogonal by Löwdin's method, and our own script averages over energy, so counts and shares are approximate.", "A shell's centre is the mean energy of the middle 80% of its filled states, over all its element's atoms, and its marks are the means around their 10% and 90% points. Its count includes its share of the bonds, so a formally empty shell has one too.", "Energies are from the valence-band top, and states are counted down to −12 eV. A shell may have gaps between its marks, so its centre is a mean and needn't be a level. Weight in a distant band can pull a mark far out, and the centre too.", "The shares of the highest filled and the lowest empty state are means over any states that are degenerate with them. Those within 0.3 eV can differ, since a flatter band nearby can outweigh that state.", "The rest of the states lies in shells that aren't named, such as most elements' outer s, or in no orbital, as between the atoms. Most metals' empty p shells aren't projected on, so their neighbours' counts and shares take in part of that weight.", "The remaining notes are on the crystal's structure and ground state.", "The gap in r²SCAN is typically 20 to 30% too narrow, by our tests."], "values": {"filled_shells": {"Ru 4d": {"electrons_per_atom": 7.8, "centre_eV": -1.34, "lower_mark_eV": -4.5, "upper_mark_eV": -0.2}, "H 1s": {"electrons_per_atom": 1.4, "centre_eV": -3.03, "lower_mark_eV": -5.4, "upper_mark_eV": -1.4}}, "shares_within_0.3_eV_of_the_valence_band_top_percent": {"Ru 4d": 93, "H 1s": 4, "the rest": 3}, "shares_within_0.3_eV_of_the_conduction_band_bottom_percent": {"Ru 4d": 36, "H 1s": 34, "the rest": 29}, "shares_of_the_highest_filled_state_percent": {"Ru 4d": 87, "H 1s": 12, "the rest": 2}, "shares_of_the_lowest_empty_state_percent": {"Ru 4d": 40, "H 1s": 36, "the rest": 24}}, "structure": {"cell": {"a": 5.337, "b": 11.005, "c": 4.619}, "sites": [["Na", "4g", 0.0016, 0.3595, 0], ["Mg", "4h", 0.041, 0.868, 0.5], ["Ru", "2a", 0, 0, 0], ["H", "4g", 0.0394, 0.847, 0], ["H", "4h", 0.1434, 0.2808, 0.5], ["H", "8i", 0.2264, 0.0137, 0.2528]], "relaxed_in": "r²SCAN", "starting_structure": "a calculated one from the Materials Cloud three-dimensional crystals database, as copied in the data set Massive Atomic Diversity"}, "ground_state": {"method": "r²SCAN", "program": "our DFT code", "energy_above_hull_meV_per_atom": 0, "magnetic_order": "none"}, "run_times": {"this_property": ["Our DFT code, r²SCAN single point with density of states (26 atoms, 90 k-points, 660-point k-mesh for the density of states): 17 s on 16 vCPUs (AMD EPYC)."]}}